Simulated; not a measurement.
{"molecule": "Rh(OAc)", "what": "How (acetato)rhodium ionises, takes up an electron and breaks into ions, in the gas", "formula": "C2H3O2Rh", "ligands": {"OAc": "acetato"}, "about": "Each species is calculated as one molecule in vacuum, in its lowest form found. Molecules are chosen to fill series, and some have never been made.", "series": ["The ions of M(OAc), in the gas", "The ions of RhX, in the gas", "The ions of Rh(OAc)ₙ, in the gas", "Ions by the loss of OAc from M(OAc), in the gas", "Ions by the loss of X from RhX, in the gas", "Ions by the loss of OAc from Rh(OAc)ₙ, in the gas"], "method": {"program": "PySCF 2.15.1, with density fitting. Our own code converges most of its orbitals, by direct minimisation, moves the atoms, and does some of its sums in a faster order.", "structures": "Relaxed in ωB97X-D3(BJ) and def2-TZVP (def2-SVP on C and H past 12 atoms), with core potentials beyond Kr, and with diffuse s and p functions for an anion. Differences of its forces gave the harmonic vibrations. Hirshfeld's charges and spins rest on spherical, spin-restricted Hartree–Fock atoms in their ground configurations, with fractional fillings.", "search": "A neutral's shapes, conformers and spins were searched with the learned potential OrbMol-v2, and then with DFT. Each ion was relaxed in its likely spins, first in def2-SVP, from the neutral's structure, from forms that the potential proposed and, with up to 8 atoms, from stretched and bent ones. It's the lowest form that any start reached, even if its bonds changed. Other isomers weren't searched for, and may lie lower.", "energies": "Differences of single points on those structures, with all electrons and scalar relativity (X2C), in x2c-TZVPPall with diffuse s, p and d functions (on H, x2c-TZVPall with a diffuse s). Each electronic state is the lowest found in ωB97X-D3(BJ), and the other methods start from it. Open shells are unrestricted, and so is a singlet where that was found to lower it. The main method is ωB97M-V, whose VV10 term is added after convergence, and B2GP-PLYP is a double hybrid. Each species has the spin that is lowest in ωB97M-V, unless all three other functionals put another lower. PBE0, and r²SCAN more so, tend to spread a hole or an extra electron too widely, which makes such ions too stable. An anion counts only if it holds its electron, in ωB97M-V and at its own structure, since the energy of one that doesn't depends on the basis.", "CCSD(T)": "On BHandHLYP's determinant of the same state, in x2c-QZVPPall with diffuse s to f functions (on H, x2c-TZVPPall with diffuse s and p). The empty orbitals are cut to the natural ones with fillings over about 10⁻⁴, and MP2 adds the rest. The valence is correlated, with the outer core of groups 1 to 12 and the filled d shell of groups 13 and 14. It isn't extrapolated to a complete basis.", "shared_terms": "Every method's value includes the same spin–orbit shift, from two-component X2C with Boettger's screening, in a split-valence basis, with 30% exact and 70% non-collinear Slater exchange, whose spin part is scaled where a transition metal's spin would otherwise change. In tests that scaling itself lowered a state by up to 0.14 eV (2% of an ionisation energy), and which states had it isn't recorded. The shift can also miss much of a degenerate level's lowering, which matters most in small radicals of heavy metals. Adiabatic values and thresholds are for 0 K, with the same unscaled zero-point energies. Vertical ones have none. An affinity is positive where the anion lies below the neutral.", "neutrals_whose_search_was_refined_in_PBE0-D3(BJ)_in_dft": ["OAc"]}, "checks_against_measurements": ["On 24 measured vertical ionisation energies of transition metals' compounds (d⁰ and d¹⁰ halides and oxides, metallocenes and two carbonyls), ωB97M-V is off by a mean of 0.22 eV (2.3%), which passes the limit of 5% that was set beforehand, as do its trends. It had no case like this one, so this counts as unchecked.", "On 23 measured adiabatic ionisation energies of transition metals' compounds (small oxides, carbonyls, Cp compounds and three monofluorides), ωB97M-V is off by a mean of 0.22 eV (2.9%), which passes the limit of 5% that was set beforehand, as do its trends. It had no case like this one, so this counts as unchecked.", "On 36 measured adiabatic electron affinities of transition metals' compounds (mostly oxides and carbonyls, with only two halides), ωB97M-V is off by a mean of 0.20 eV (9.8%), which passes the limit of 12% that was set beforehand, as do its trends. It had no case like this one, so this counts as unchecked.", "On 14 measured vertical detachment energies (two thirds of them of metal halides' closed-shell anions), ωB97M-V is off by a mean of 0.13 eV (2.7%), but that is too few to judge. It gave no value for 1 more. Its mean signed error is -2.0%, and its largest is 0.22 eV. Its differences between related molecules are 17% off, and 5 of the 5 that are clearly not zero have the right sign. The other methods' mean errors are PBE0-D3(BJ) 11.1% on 14, r²SCAN-D4 15.0% on 14, B2GP-PLYP-D3(BJ) 5.4% on 14, CCSD(T) 1.2% on 14.", "On 16 measured thresholds of dissociative ionisation (of halomethanes, three hydrides and three carbonyls), ωB97M-V is off by a mean of 0.25 eV (2.1%), which passes the limit of 3% that was set beforehand, as do its trends. It had no case like this one, so this counts as unchecked.", "Vertical affinities and the other thresholds have no check of their own."], "check_of_the_search": "120 of these molecules, of up to 25 atoms, were drawn at random and calculated again from other starts, with twice the search. Of 63 main-group ones, 59 kept their ionisation energies and adiabatic affinity within 0.05 eV (about 0.5% of an ionisation energy), and in 1 a value changed by over 0.2 eV or only one search found the ion. Of 57 with a transition metal, 54 kept their ionisation energies and adiabatic affinity within 0.05 eV (about 0.5% of an ionisation energy), and in none a value changed by over 0.2 eV or only one search found the ion.", "check_in_a_second_code": "Psi4 1.11 repeated ωB97M-V's single points for 56 small molecules drawn at random, from its own first guess and with no search for the electronic state. Of 99 adiabatic ionisation energies and affinities, 88 agree within 0.02 eV (about 0.2% of an ionisation energy, or 1% of an affinity), and 9 differ by over 0.1 eV. In 8 of those Psi4's total energies are the higher, as they would be if it stopped in a higher state. The median difference is 0.3 meV. ", "doubts": ["One determinant may give only part of the spin–orbit lowering of the free Rh, so thresholds that produce it may be too high.", "One determinant may give only part of the spin–orbit lowering of the free Rh⁺, so thresholds that produce it may be too high.", "One determinant may give only part of the spin–orbit lowering of the free Rh⁻, so thresholds that produce it may be too high.", "Some of these results are doubtful; see the notes after them."], "ionisation": {"vertical_ionisation_energy": {"eV": {"ωB97M-V": 8.58, "PBE0-D3(BJ)": 8.36, "r²SCAN-D4": 8.19, "B2GP-PLYP-D3(BJ)": 8.53, "CCSD(T)": 8.52}, "agreement": "They agree on its sign, and span 0.39 eV (5% of ωB97M-V's).", "of_which_eV": {"spin–orbit": 0.0}}, "adiabatic_ionisation_energy": {"eV": {"ωB97M-V": 7.9, "PBE0-D3(BJ)": 7.83, "r²SCAN-D4": 7.71, "B2GP-PLYP-D3(BJ)": 7.92, "CCSD(T)": 7.83}, "agreement": "They agree on its sign, and span 0.21 eV (3% of ωB97M-V's).", "of_which_eV": {"zero-point": 0.01, "spin–orbit": 0.0}}, "the_ion's_relaxation_from_the_neutral's_structure_in_ωB97M-V_eV": -0.69, "the_orbital_that_is_emptied_in_ωB97M-V": {"percent_on": {"Rh 4d": 96, "O 2p": 4}, "rms_radius_Å": 1.0, "without_that_electron_it_is_a": "quartet"}}, "attachment": {"vertical_electron_affinity": {"eV": {"ωB97M-V": 0.69, "PBE0-D3(BJ)": 0.88, "r²SCAN-D4": 0.99, "B2GP-PLYP-D3(BJ)": 0.84, "CCSD(T)": 0.94}, "agreement": "They agree on its sign, and span 0.30 eV (43% of ωB97M-V's).", "of_which_eV": {"spin–orbit": 0.0}}, "adiabatic_electron_affinity": {"eV": {"ωB97M-V": 0.8, "PBE0-D3(BJ)": 0.98, "r²SCAN-D4": 1.06, "B2GP-PLYP-D3(BJ)": 0.97, "CCSD(T)": 1.0}, "agreement": "They agree on its sign, and span 0.26 eV (32% of ωB97M-V's).", "of_which_eV": {"zero-point": 0.01, "spin–orbit": -0.01}}, "anion's_vertical_detachment_energy": {"eV": {"ωB97M-V": 1.17, "PBE0-D3(BJ)": 1.35, "r²SCAN-D4": 1.46, "B2GP-PLYP-D3(BJ)": 1.34, "CCSD(T)": 1.42}, "agreement": "They agree on its sign, and span 0.29 eV (25% of ωB97M-V's).", "of_which_eV": {"spin–orbit": 0.0}}, "the_ion's_relaxation_from_the_neutral's_structure_in_ωB97M-V_eV": -0.11, "the_extra_electron's_orbital_in_the_relaxed_anion_in_ωB97M-V": {"percent_on": {"Rh 5s": 80, "O 2p": 5, "beyond the free atoms' filled and partly filled shells": 14}, "rms_radius_Å": 2.4, "without_that_electron_it_is_a": "triplet"}}, "breaking": {"a_threshold_is": "The least energy that an electron has to bring, for two parts at rest in their lowest forms. An ion can appear later than that, since no barrier or rate of breaking is calculated, and attachment happens only at the molecule's resonances, which aren't calculated either. A negative threshold means that the step gives out energy. To break a bond into neutrals or an ion pair, an electron usually has to excite the molecule first, which can take several eV more than the energy given. Only the breaks that are listed were calculated, and another, such as one within a ligand or the loss of H2 or HX, may need less.", "breaks": [{"parts": [{"species": "Rh", "name": "rhodium atom", "spins": {"Rh": "quartet", "Rh⁺": "triplet", "Rh⁻": "triplet"}, "in_ωB97M-V_eV": {"adiabatic ionisation energy": 7.11, "adiabatic electron affinity": 1.0}}, {"species": "OAc", "name": "the neutral radical of the acetato ligand", "spins": {"OAc": "doublet", "OAc⁺": "singlet", "OAc⁻": "singlet"}, "in_ωB97M-V_eV": {"adiabatic ionisation energy, to OAc⁺ (rearranged)": 7.61, "adiabatic electron affinity": 3.23}, "notes": ["OAc⁺ has 1 stretched or broken C–C bond (2.47 Å) and 1 new C–O contact at a bonding distance (1.56 Å).", "In the search's def2-SVP, the lowest form with the neutral's bonds is a triplet 3.3 eV higher, which may not be a minimum."]}], "thresholds": [{"bond dissociation energy at 0 K": "Rh(OAc) → Rh + OAc", "eV": {"ωB97M-V": 3.85, "PBE0-D3(BJ)": 3.38, "r²SCAN-D4": 3.34, "B2GP-PLYP-D3(BJ)": 3.54, "CCSD(T)": 3.66}, "agreement": "They agree on its sign, and span 0.51 eV (13% of ωB97M-V's).", "of_which_eV": {"zero-point": -0.1, "spin–orbit": 0.0}}, {"dissociative ionisation": "e⁻ + Rh(OAc) → Rh⁺ + OAc + 2 e⁻", "eV": {"ωB97M-V": 10.96, "PBE0-D3(BJ)": 10.91, "r²SCAN-D4": 11.04, "B2GP-PLYP-D3(BJ)": 10.94, "CCSD(T)": 11.1}, "agreement": "They agree on its sign, and span 0.19 eV (2% of ωB97M-V's).", "of_which_eV": {"zero-point": -0.1, "spin–orbit": -0.01}, "dissociation_energy_of_Rh(OAc)⁺_into_these_in_ωB97M-V_eV": 3.06}, {"dissociative ionisation": "e⁻ + Rh(OAc) → Rh + OAc⁺ (rearranged) + 2 e⁻", "eV": {"ωB97M-V": 11.46, "PBE0-D3(BJ)": 11.26, "r²SCAN-D4": 11.36, "B2GP-PLYP-D3(BJ)": 11.16, "CCSD(T)": 11.31}, "agreement": "They agree on its sign, and span 0.30 eV (3% of ωB97M-V's).", "of_which_eV": {"zero-point": 0.0, "spin–orbit": 0.0}, "dissociation_energy_of_Rh(OAc)⁺_into_these_in_ωB97M-V_eV": 3.56}, {"dissociative attachment": "e⁻ + Rh(OAc) → Rh⁻ + OAc", "eV": {"ωB97M-V": 2.85, "PBE0-D3(BJ)": 2.47, "r²SCAN-D4": 2.33, "B2GP-PLYP-D3(BJ)": 2.57, "CCSD(T)": 2.52}, "agreement": "They agree on its sign, and span 0.52 eV (18% of ωB97M-V's).", "of_which_eV": {"zero-point": -0.1, "spin–orbit": -0.01}, "dissociation_energy_of_Rh(OAc)⁻_into_these_in_ωB97M-V_eV": 3.65}, {"dissociative attachment": "e⁻ + Rh(OAc) → Rh + OAc⁻", "eV": {"ωB97M-V": 0.62, "PBE0-D3(BJ)": 0.36, "r²SCAN-D4": 0.47, "B2GP-PLYP-D3(BJ)": 0.38, "CCSD(T)": 0.41}, "agreement": "They agree on its sign, and span 0.26 eV (42% of ωB97M-V's).", "of_which_eV": {"zero-point": -0.07, "spin–orbit": 0.0}, "dissociation_energy_of_Rh(OAc)⁻_into_these_in_ωB97M-V_eV": 1.42}, {"ion pair": "e⁻ + Rh(OAc) → Rh⁺ + OAc⁻ + e⁻", "eV": {"ωB97M-V": 7.73, "PBE0-D3(BJ)": 7.89, "r²SCAN-D4": 8.18, "B2GP-PLYP-D3(BJ)": 7.78, "CCSD(T)": 7.85}, "agreement": "They agree on its sign, and span 0.45 eV (6% of ωB97M-V's).", "of_which_eV": {"zero-point": -0.07, "spin–orbit": -0.01}}]}], "notes": ["In ωB97M-V the lowest dissociative ionisation here is e⁻ + Rh(OAc) → Rh⁺ + OAc + 2 e⁻, at 10.96 eV. It's the lowest in the other methods too.", "In ωB97M-V the lowest dissociative attachment here is e⁻ + Rh(OAc) → Rh + OAc⁻, at 0.62 eV. It's the lowest in the other methods too."]}, "structures": [{"species": "Rh(OAc)", "spin": "triplet", "⟨S²⟩_in_ωB97M-V": 2.0, "spins_relaxed": ["singlet", "triplet", "quintet"], "electronic_energies_of_other_low_spins_over_this_one_eV": {"singlet": {"ωB97M-V": 0.18, "PBE0-D3(BJ)": 0.27, "r²SCAN-D4": 0.33, "B2GP-PLYP-D3(BJ)": 0.32, "note": "This is a mixture of spins (⟨S²⟩ is 0.72 in ωB97M-V), so the pure singlet's gap may differ much."}}, "starts_relaxed": {"by the learned potential": 58, "by DFT": 15}, "in_ωB97X-D3(BJ)": {"parts": [{"part": "Rh", "count": 1, "Hirshfeld_charge_e": 0.41, "Hirshfeld_spin": 1.86}, {"part": "OAc", "count": 1, "distances_Å": {"Rh–O": [2.204, 2.207]}, "Hirshfeld_charge_e": -0.41, "Hirshfeld_spin": 0.14}], "angles_degrees": {"O–Rh–O": [60]}, "zero_point_energy_eV": 1.388, "harmonic_wavenumbers_cm⁻¹": "35 129 185 312 458 628 696 966 1032 1080 1388 1467 1481 1519 1582 3084 3158 3188", "atoms_Å": "Rh 0.000 0.000 0.000; O -1.943 0.995 0.300; C -2.493 0.145 -0.461; C -3.966 0.253 -0.759; O -1.811 -0.780 -0.991; H -4.092 0.893 -1.636; H -4.488 0.713 0.079; H -4.379 -0.729 -0.986"}}, {"species": "Rh(OAc)⁺", "spin": "doublet", "⟨S²⟩_in_ωB97M-V": 0.75, "spins_relaxed": ["doublet", "quartet"], "electronic_energies_of_other_low_spins_over_this_one_eV": {"quartet": {"ωB97M-V": 0.46, "PBE0-D3(BJ)": 0.33, "r²SCAN-D4": 0.31, "B2GP-PLYP-D3(BJ)": 0.4}}, "starts_relaxed": {"by the learned potential": 32, "by DFT": 6}, "in_ωB97X-D3(BJ)": {"parts": [{"part": "Rh", "count": 1, "Hirshfeld_charge_e": 0.88, "Hirshfeld_spin": 0.99}, {"part": "OAc", "count": 1, "distances_Å": {"Rh–O": [1.964, 1.965]}, "Hirshfeld_charge_e": 0.13, "Hirshfeld_spin": 0.01}], "angles_degrees": {"O–Rh–O": [66]}, "zero_point_energy_eV": 1.399, "harmonic_wavenumbers_cm⁻¹": "15i 159 301 423 541 612 757 981 1004 1072 1385 1400 1459 1478 1561 3079 3159 3199", "atoms_Å": "Rh 0.000 0.000 0.000; O -0.420 0.625 -1.815; C 0.630 0.054 -2.288; C 1.007 0.062 -3.710; O 1.300 -0.544 -1.368; H 0.551 0.916 -4.211; H 0.632 -0.861 -4.163; H 2.093 0.075 -3.804"}}, {"species": "Rh(OAc)⁻", "spin": "quartet", "⟨S²⟩_in_ωB97M-V": 3.75, "spins_relaxed": ["doublet", "quartet"], "electronic_energies_of_other_low_spins_over_this_one_eV": {"doublet": {"ωB97M-V": 0.01, "PBE0-D3(BJ)": 0.12, "r²SCAN-D4": 0.12, "B2GP-PLYP-D3(BJ)": 0.18, "note": "This is a mixture of spins (⟨S²⟩ is 1.23 in ωB97M-V), so the pure doublet's gap may differ much."}}, "starts_relaxed": {"by the learned potential": 28, "by DFT": 7}, "in_ωB97X-D3(BJ)": {"parts": [{"part": "Rh", "count": 1, "Hirshfeld_charge_e": -0.33, "Hirshfeld_spin": 2.88}, {"part": "OAc", "count": 1, "distances_Å": {"Rh–O": [2.457, 2.458]}, "Hirshfeld_charge_e": -0.67, "Hirshfeld_spin": 0.12}], "angles_degrees": {"O–Rh–O": [54]}, "zero_point_energy_eV": 1.376, "harmonic_wavenumbers_cm⁻¹": "40 87 119 372 449 622 705 940 1021 1063 1361 1465 1473 1489 1639 3062 3133 3157", "atoms_Å": "Rh 0.000 0.000 0.000; O -1.684 0.807 1.599; C -1.706 1.931 1.034; C -2.613 3.007 1.630; O -1.016 2.237 0.028; H -2.910 3.726 0.864; H -2.053 3.542 2.403; H -3.489 2.554 2.096"}}], "notes_on_the_results": {"doubts": ["The doublet of Rh(OAc)⁻ lies too close to its quartet to be sure of its spin.", "The doublet of Rh lies too close to its quartet to be sure of its spin."]}, "run_times": ["search over shapes, conformers and spins, with the learned potential OrbMol-v2 (8 atoms): 32 s on 4 vCPUs (AMD EPYC).", "ωB97X-D3(BJ) relaxations of a neutral species, with its vibrations, and its single points in four functionals and with spin–orbit coupling, and its ions at that structure, its Hartree–Fock orbitals and its dipole in small fields, in PySCF, 3 runs (1 to 8 atoms): 111 to 2,752 s each on 4 vCPUs (AMD EPYC).", "CCSD(T) in a quadruple-zeta basis, in PySCF, 6 runs (8 atoms): 1,085 to 2,051 s each on 16 vCPUs (AMD EPYC, Intel Xeon).", "search over the ions' shapes, conformers and spins, with the learned potential OrbMol-v2, 2 runs (7 to 8 atoms): 27 to 53 s each on 4 vCPUs (AMD EPYC, Intel Xeon).", "ωB97X-D3(BJ) relaxations of a cation, with its vibrations, and its single points in four functionals and with spin–orbit coupling, in PySCF, 3 runs (1 to 8 atoms): 38 to 1,405 s each on 4 vCPUs (AMD EPYC).", "ωB97X-D3(BJ) relaxations of an anion, with its vibrations, and its single points in four functionals and with spin–orbit coupling, in PySCF, 3 runs (1 to 8 atoms): 69 to 2,580 s each on 4 vCPUs (AMD EPYC).", "CCSD(T) in a quadruple-zeta basis, in PySCF, 3 runs (1 atoms): 29 to 63 s each on 4 vCPUs (AMD EPYC).", "CCSD(T) in a quadruple-zeta basis, in PySCF, 3 runs (7 atoms): 28 to 250 s each on 8 vCPUs (AMD EPYC)."]}